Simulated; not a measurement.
{"formula": "SrTaGe3", "space_group": "P6_3/mmc", "property": "optical response and colour of a metal", "method": {"name": "r²SCAN", "program": "dft", "known_error": "In our tests on 21 metals, its reflectance near 633 nm missed the measured one by 4 percentage points in the median, but by 19 to 28 in copper, TiN and AuAl₂, and in an earlier test by 38 in VN."}, "notes": ["The spectrum is that of independent particles, without local fields or spin–orbit coupling. The free electrons' damping isn't calculated, but taken as 0.1 eV. The transitions between bands are smeared by 0.1 eV, and their lifetimes, which would smooth peaks and dips, are left out.", "A reflectance is a flat surface's at normal incidence, and the colour is that of its mirror reflection in daylight. They and ε are means over polarisations. The film is free-standing and has that mean ε, and the sunlight is AM1.5G. The sphere is far smaller than the wavelength, and a value for a range is a mean over photon energy.", "The lowest plasmon is taken as the first energy at which ε₁ rises through zero with an ε₂ under 2, or under 5 if that zero is sharp. The strongest peak of energy loss can lie far higher. Over 8 eV ε₁ often grazes zero, so the plasmon can be many eV wide, and another zero could have counted. Its energy hasn't been tested against measurement."], "values": {"unscreened_plasma_energy_of_free_electrons_eV": 3.22, "least_unscreened_plasma_energy_over_polarisations_eV": 2.84, "polarisation_of_plasmon_and_onset": "across c", "lowest_plasmon_eV": 15.55, "interband_onset_eV": null, "reflectance_percent": {"450 nm": 49, "550 nm": 52, "633 nm": 53, "650 nm": 53}, "permittivity_at_633_nm": {"ε1": 4.5, "ε2": 22}, "interband_ε2": {"0.5 eV": 20, "0.75 eV": 27, "1 eV": 31, "1.25 eV": 20, "1.5 eV": 23, "2 eV": 21, "3 eV": 17, "5 eV": 8.3}, "colour_CIELAB": {"L*": 77, "a*": 2, "b*": 3, "C*": 4}, "sunlight_absorbed_by_an_opaque_piece_percent": 48, "daylight_through_a_10_nm_film_percent": 23, "width_of_hyperbolic_range_eV": 0.0, "absorption_of_a_small_sphere_in_water_um2_per_um3": {"400 to 700 nm": 13, "700 to 1350 nm": 4.4}, "mean_interband_ε2_from_800_to_2500_nm": 25}, "structure": {"cell": {"a": 6.381, "c": 5.974}, "sites": [["Sr", "2c", "1/3", "2/3", 0.25], ["Ta", "2a", 0, 0, 0], ["Ge", "6h", 0.801, 0.602, 0.25]], "relaxed_in": "r²SCAN", "starting_structure": "a calculated one from the Alexandria database"}, "ground_state": {"method": "r²SCAN", "program": "dft", "energy_above_hull_meV_per_atom": 46, "magnetic_order": "none"}, "notes_on_the_results": {"notes": ["The free electrons' plasma energy is 3.22 eV (3.4 across c and 2.8 along c). The plasmon is given for light polarised across c, where the crystal conducts best. That polarisation's ε₁ first rises through zero at 0.50 eV, but with an ε₂ of 32 that is too damped to count as a plasmon. The lowest zero that is sharp, or has little loss, is the plasmon at 15.55 eV.", "Up to 8 eV, the mean ε₂ of the transitions between bands has local peaks of 34 at 0.9 eV, 26 at 1.7 eV and 18 at 3.9 eV. For light polarised across c, the ε₂ of the transitions between bands is already over 1 at 0.3 eV, the lowest energy that is looked at, so no onset is given. A clear window, in which it stays under 1 just above the plasmon, is looked for only where the plasmon lies under 5 eV.", "At 633 nm, depending on the polarisation, it reflects 55% across c and 49% along c, a contrast of 6 points.", "Between 0.5 and 5 eV, a small sphere of it in water absorbs with its most prominent peak at 4.80 eV, where its cross-section for each volume is 73 μm² per μm³ and ε is −2.6 + 4.5i for the polarisation that absorbs most. The sphere's plasmon needs ε₁ near −3.5 and a small ε₂.", "From 2.83 eV to 3.94 eV, ε₁ is negative for one polarisation and positive for another, and that is the widest of several such stretches. But to count as hyperbolic it has to be larger in size than ε₂ in both, and no such range is 0.05 eV wide. Within that stretch it comes nearest at 3.68 eV, where ε is 6.5 + 16i across c and −4.4 + 13i along c."]}, "run_times": {"this_property": ["r²SCAN single point with independent-particle optics (10 atoms, 392 k-points, 147 bands, k·p interpolation between the k-points): 84 s on 4 vCPUs (AMD EPYC)."]}}